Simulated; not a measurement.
{"title": "Co-reactant's ligand exchange, on α-cristobalite SiO₂(101) with 4.9 single silanols per nm²: first Mn(iPr-amd)₂ binds at O–H and loses iPr-amd as HiPr-amd; and in this step H₂O replaces the grafted group's iPr-amd with OH, releasing HiPr-amd", "sort": "co-reactant's ligand exchange", "process": "Steps of this sort occur in a co-reactant's half-cycle of atomic layer deposition. These molecules and this surface are one of many combinations that were calculated for comparison, and need not be a working process.", "equation": "O–Mn(iPr-amd)* + H₂O → O–Mn(OH)* + HiPr-amd", "notation": "A star marks what is bound to the surface. The atoms before a grafted atom count the surface's hydrogens that its ligands have taken, and it may be bonded to more. iPr-amd is N,N'-diisopropylacetamidinato.", "surface": "α-cristobalite SiO₂(101) with 4.9 single silanols per nm², carrying the product of O–H* + Mn(iPr-amd)₂ → O–Mn(iPr-amd)* + HiPr-amd. Its Mn atom is bonded to one O and one OH of the face's own", "molecules": ["Mn(iPr-amd)₂, bis(N,N'-diisopropylacetamidinato)manganese", "H₂O, water", "HiPr-amd, N,N'-diisopropylacetamidine"], "series": [{"series": "on α-cristobalite SiO₂(101) with 4.9 single silanols per nm²: first M(iPr-amd)₂ binds at O–H and loses iPr-amd as HiPr-amd; and in this step H₂O replaces the grafted group's iPr-amd with OH, releasing HiPr-amd", "what_changes": "the central atom M", "here": "Mn"}, {"series": "on α-cristobalite SiO₂(101) with 4.9 single silanols per nm²: first MnL₂ binds at O–H and loses L as HL; and in this step H₂O replaces the grafted group's L with OH, releasing HL", "what_changes": "the ligand L", "here": "iPr-amd"}, {"series": "on α-cristobalite SiO₂(101) with 4.9 single silanols per nm²: first Mn(iPr-amd)₂ binds at O–H and loses iPr-amd as HiPr-amd; and in this step HY replaces the grafted group's iPr-amd with Y, releasing HiPr-amd", "what_changes": "the molecule HY", "here": "H₂O"}, {"series": "on α-cristobalite SiO₂(101) with 4.9 single silanols per nm²: first Mn(iPr-amd)₂ binds at O–H and loses iPr-amd as HiPr-amd; and in this step H₂O replaces the grafted group's iPr-amd with OH, releasing HiPr-amd, with or without a helper, whose own adsorption counts in energies from the gas", "what_changes": "the helping molecule", "here": "none"}], "method": {"slab": "The slab was cut from the bulk crystal, with two sheets of tetrahedra. Its lowest layers are held at the bulk's places, and their cut bonds are capped with H. Its top was annealed with the learned potential PET-MAD-S 1.6, and r²SCAN+rVV10 then chose among several forms. The cell has r²SCAN+rVV10's own lattice constants. For this record DFT relaxed all but the 40 held atoms of the slab's 139 (MnSi₃₂C₈H₃₂N₂O₆₄), in a periodic cell of 12.86 by 12.86 Å at 99° (1.63 nm²) that is 25 Å high.", "dft": "Plane-wave PAW DFT in our DFT code, with a cutoff of 540 eV (around which the plane waves fade out), the Γ point alone, Gaussian smearing of 0.01 eV and a dipole correction. Each gas is one molecule in a box, at the same cutoff. Structures were converged on r²SCAN+rVV10's own forces, to 0.03 eV/Å unless a doubt says otherwise, by our optimiser, in which a learned potential only chooses the next point. Each energy is then a single point with a search for lower electronic states, magnetic ones included. The values in HSE06-D3(BJ), rev-vdW-DF2, RPBE and ωB97M-V are such single points on r²SCAN+rVV10's structures, and not those methods' own minima or saddles. RPBE has no dispersion term, so can put a state that dispersion binds, as it does a large adsorbed molecule, far too high.", "search": "Paths were searched with the potential PET-MAD (PET-MAD-S 1.6, learned from r²SCAN without spin), with D3(BJ) added. From 6 choices of reacting atoms it relaxed 237 poses with the bonds half made, tried to climb from 33 of them to saddles, and drove the bonds from 20 other starts, and found 38 paths, repeats included. The choices were of these sorts: at the grafted Mn, with the molecule's hydrogen going straight to the iPr-amd; at the grafted Mn, with the molecule's proton passed on by an OH bonded to one Si; at the grafted Mn, with the molecule's proton passed on by an OH bonded to one Mn and one Si. A second learned potential made 171 further searches for saddles and relaxed 200 poses of the adsorbed gas. 7 of the lowest paths were then tried in DFT. The record gives one that runs downhill from the gas if there is one, and otherwise the lowest, preferring those without side reactions. Each saddle has a negative curvature in DFT, and was followed down on both sides. A lower path, or another reaction altogether, may exist. Any barrier between the gas and the path's start wasn't searched for in DFT.", "zero_point_terms": "They are harmonic, from the vibrations of 14 atoms at and around the reacting bonds, with all the others held. Each is for r²SCAN+rVV10's own states, and needn't suit a method whose value is between others. None is given for a value whose free molecule isn't wholly among those atoms.", "warnings": "The optimiser's points go through the program's interface for dynamics, which can warn of a trajectory's energy whenever the search jumps to an unrelated structure. A real change of electronic state at a given structure shows against its single point, and is then listed as a doubt."}, "known_errors": ["This sort of step missed our check against measurements. Against 4 measured apparent activation energies, of silanes with silica's OH and of water with Al–CH₃, with zero-point terms added, r²SCAN+rVV10 was off by 0.27 eV on average (31% of their mean size), and too low in 2. On the same structures the error was 0.26 eV (30%) in HSE06-D3(BJ), 0.28 eV (33%) in rev-vdW-DF2, 0.48 eV (56%) in RPBE. Of 5 differences over 0.3 eV between those cases, r²SCAN+rVV10 had the right sign in 3, and was off by 0.45 eV (55%) on average. One reference was measured in supercritical CO₂, and one is our slope through two measured rates. No barrier of a metal precursor, or on a nitride, was checked. As a rough test of energies, one molecule's ligand exchanges in r²SCAN+rVV10 released this share of a whole cycle's measured heat, which includes the film's condensation: 72% for Al₂O₃.", "In 97 random steps of this kind, searched with one potential, a second search with twice the tries found a path more than 0.1 eV lower, or one with no barrier, in 16, where barriers averaged 0.9 eV. Three slower ones hadn't ended, and neither search can find a mechanism that wasn't among its routes.", "On our structures, mostly of non-metals, VASP's single points repeated 133 of r²SCAN+rVV10's barriers to 0.008 eV on average (1% of their mean size), and 159 reaction energies to 0.012 eV (1%). A finer k-mesh moved such values by under 0.01 eV on average (under 1%), and by 0.17 eV at most.", "Energies are electronic ones, extrapolated to no smearing, with no zero-point, thermal or entropy terms and no spin–orbit coupling. They hold for this slab and coverage, and the slab's size wasn't varied for this case."], "doubts": ["Some of these results are doubtful; see the notes after them."], "reacting_bonds": {"site_and_mechanism": "at the grafted Mn, with the molecule's hydrogen going straight to the iPr-amd", "bonds_to_form": ["H141–N119", "Mn112–O140"], "bonds_to_break": ["O140–H141"], "bonds_free_to_break_or_stay": ["Mn112–N116", "Mn112–N119"]}, "outcome": "One saddle was found on the path. The path's largest rise is from the path's end to the products apart.", "values": [{"quantity": "barrier", "definition": "The energy of the saddle less that of the adsorbed complex. The path itself starts 0.76 eV above the latter, and no barrier between those two was calculated.", "eV": null}, {"quantity": "saddle's energy from the gas", "definition": "The energy of the saddle less that of the reactants apart. It's negative where the saddle lies below the gas's level.", "eV": null}, {"quantity": "reverse barrier", "definition": "The energy of the saddle less that of the path's end.", "eV": null}, {"quantity": "largest rise", "definition": "Each method's own largest rise from one state to a later one, between the reactants and the products, among the states that it calculated. In r²SCAN+rVV10 it's from the path's end to the products apart.", "eV": null}, {"quantity": "adsorption energy", "definition": "The energy of the adsorbed complex less that of the reactants apart. It's negative where the gas binds, before it reacts. Only places near the reacting sites were searched.", "eV": {"r²SCAN+rVV10": -0.85, "HSE06-D3(BJ)": -0.78, "rev-vdW-DF2": -0.78, "RPBE": -0.34, "ωB97M-V": -0.76}, "agreement": "The slab's 4 methods with dispersion agree on the sign, and span 0.09 eV, or 11% of r²SCAN+rVV10's value. RPBE, without dispersion, has the same sign as r²SCAN+rVV10.", "zero_point_term_to_add_eV": {"r²SCAN+rVV10": 0.12}}, {"quantity": "reaction energy", "definition": "The energy of the products apart less that of the reactants apart. It's negative where the step releases energy. The surface after was relaxed from this path's end, and may not be in its lowest form.", "eV": {"r²SCAN+rVV10": 0.62, "HSE06-D3(BJ)": 0.71, "rev-vdW-DF2": 0.57, "RPBE": -0.18, "ωB97M-V": 0.67}, "agreement": "The slab's 4 methods with dispersion agree on the sign, and span 0.14 eV, or 23% of r²SCAN+rVV10's value. RPBE, without dispersion, has the opposite sign to r²SCAN+rVV10."}, {"quantity": "reaction energy to the lowest product found", "definition": "The same equation's energy, to the lowest product of a separate search over sites and conformers, which a learned potential proposed and DFT relaxed. No path to that product was calculated. This case's series take this value. Its route or site, before it relaxed: at the grafted Mn, with the molecule's hydrogen going straight to the iPr-amd. In it Mn112 is bonded to O140, O105 and O97; O140 is bonded to H142 and Mn112.", "eV": {"r²SCAN+rVV10": 0.5, "HSE06-D3(BJ)": 0.58, "rev-vdW-DF2": 0.42, "RPBE": -0.26, "ωB97M-V": 0.55}, "agreement": "The slab's 4 methods with dispersion agree on the sign, and span 0.16 eV, or 32% of r²SCAN+rVV10's value. RPBE, without dispersion, has the opposite sign to r²SCAN+rVV10."}, {"quantity": "reaction energy before anything leaves", "definition": "The energy of the path's end less that of the reactants apart.", "eV": {"r²SCAN+rVV10": -1.09, "HSE06-D3(BJ)": -1.03, "rev-vdW-DF2": -1.0, "RPBE": -0.71, "ωB97M-V": -1.05}, "agreement": "The slab's 4 methods with dispersion agree on the sign, and span 0.09 eV, or 8% of r²SCAN+rVV10's value. RPBE, without dispersion, has the same sign as r²SCAN+rVV10.", "zero_point_term_to_add_eV": {"r²SCAN+rVV10": 0.14}}, {"quantity": "desorption energy of what leaves", "definition": "The energy of the products apart less that of the path's end. It includes the surface's relaxation afterwards, and no barrier to it was searched for.", "eV": {"r²SCAN+rVV10": 1.71, "HSE06-D3(BJ)": 1.73, "rev-vdW-DF2": 1.58, "RPBE": 0.52, "ωB97M-V": 1.72}, "agreement": "The slab's 4 methods with dispersion agree on the sign, and span 0.15 eV, or 9% of r²SCAN+rVV10's value. RPBE, without dispersion, has the same sign as r²SCAN+rVV10."}], "notes": ["Where two minima follow each other on the path, the saddle between them wasn't located. They can differ in conformation or in bonding.", "The first search's path had its top at -0.20 eV from the reactants apart in r²SCAN+rVV10, and a saddle at which none of the step's bonds was clearly changing. So the search was repeated from another seed. That gave a path whose saddles and end reach -0.75 eV, and whose last energy, with any further reactions, is +0.50 eV. It was less sound or not clearly better, so this record gives the first. The first's last energy is +0.62 eV.", "No rate is given, since the barrier or the vibrations that were calculated don't support one."], "states": {"about": "All of these are r²SCAN+rVV10's, unless a key names another method. An atom's number is its place in the cell, and a bonded neighbour is any atom within about 1.3 times the sum of the covalent radii, which at a saddle can be a mere contact. Energies count from the surface before the step, with any arriving gas far away. An imaginary wavenumber is from DFT's curvature along a direction that the optimiser's model gave, so its size is a lower limit. Stiff vibrations are the harmonic ones above 1300 cm⁻¹, of the atoms around the reacting bonds alone. Atoms' moments are Hirshfeld's. A slab's gap and edges are those of the whole thin slab at its k-points, surface states and underside included, so they aren't the material's own. Where a molecule has no bound empty level, its LUMO is a state of its box. The dipole is the whole cell's, and is positive where its positive end is on top.", "in_order": [{"state": "the surface before the step", "is": "a minimum", "lengths_Å": {"Mn112–N116": 2.12, "Mn112–N119": 2.11}, "stiff_vibrations_per_cm": [1328, 1339, 1418, 1496, 2944, 2988, 3757], "bonded_neighbours_Å": {"Mn112": "O105 1.93, O98 2.24, N119 2.11, N116 2.12", "N116": "C117 1.35, C114 1.47, Mn112 2.12", "N119": "C117 1.32, C120 1.46, Mn112 2.11"}, "bader_charges_e": {"Mn112": 1.44, "N116": -1.3, "N119": -1.33}, "moments_muB": {"cell": 5.0, "Mn112": 4.6}, "gap_eV": {"r²SCAN+rVV10": 3.19, "HSE06-D3(BJ)": 4.58}, "band_edges_from_the_vacuum_eV": {"r²SCAN+rVV10": {"highest_filled": -4.6, "lowest_empty": -1.41}, "HSE06-D3(BJ)": {"highest_filled": -5.56, "lowest_empty": -0.98}}, "dipole_e_Å": 0.64}, {"state": "the arriving gas", "is": "a molecule of H₂O", "lengths_Å": {"O140–H141": 0.96}, "stiff_vibrations_per_cm": [1642, 3811, 3913], "bonded_neighbours_Å": {"O140": "H141 0.96, H142 0.96", "H141": "O140 0.96"}, "bader_charges_e": {"O140": -1.13, "H141": 0.57}, "homo_lumo_gap_eV": {"r²SCAN+rVV10": 7.22, "HSE06-D3(BJ)": 7.97}}, {"state": "the adsorbed complex", "is": "a minimum off the path, the lowest that was found with the gas whole, which may lie at another site", "energy_eV": -0.85, "lengths_Å": {"O140–H141": 0.98, "O140–H102": 1.51, "H141–O106": 1.73}, "bonded_neighbours_Å": {"H102": "O98 1.03", "O106": "H109 1.00, Si82 1.62", "O140": "H142 0.97, H141 0.98", "H141": "O140 0.98"}, "bader_charges_e": {"H102": 0.67, "O106": -1.5, "O140": -1.22, "H141": 0.63, "sum over the atoms from the gas": 0.03}, "moments_muB": {"cell": 5.0, "Mn112": 4.57}, "gap_eV": {"r²SCAN+rVV10": 3.13, "HSE06-D3(BJ)": 4.37}, "dipole_e_Å": 0.49}, {"state": "the path's start", "is": "a minimum", "energy_eV": -0.09, "lengths_Å": {"H141–N119": 3.53, "Mn112–O140": 4.12, "O140–H141": 0.96, "Mn112–N116": 2.08, "Mn112–N119": 2.09}}, {"state": "intermediate 1", "is": "a minimum", "energy_eV": -0.41, "lengths_Å": {"H141–N119": 3.39, "Mn112–O140": 2.23, "O140–H141": 0.97, "Mn112–N116": 2.04, "Mn112–N119": 2.35}}, {"state": "the saddle", "is": "a saddle", "energy_eV": -0.2, "lengths_Å": {"H141–N119": 2.72, "Mn112–O140": 2.36, "O140–H141": 0.96, "Mn112–N116": 2.09, "Mn112–N119": 2.15}, "angles_deg": {"O140–H141–N119": 100, "Mn112–N119–H141": 66, "H141–O140–Mn112": 99, "N116–Mn112–O140": 93, "N119–Mn112–O140": 84}, "imaginary_wavenumber_per_cm": 128, "bonded_neighbours_Å": {"Mn112": "O105 1.95, N116 2.09, N119 2.15", "N116": "C117 1.33, C114 1.45, Mn112 2.09", "N119": "C117 1.33, C120 1.45, Mn112 2.15", "O140": "H141 0.96, H142 0.97", "H141": "O140 0.96"}, "bader_charges_e": {"Mn112": 1.47, "N116": -1.33, "N119": -1.31, "O140": -1.16, "H141": 0.59}, "moments_muB": {"cell": 5.0, "Mn112": 4.56}, "gap_eV": {"r²SCAN+rVV10": 3.07, "HSE06-D3(BJ)": 4.05}, "dipole_e_Å": 0.68}, {"state": "the path's end", "is": "a minimum", "energy_eV": -1.09, "lengths_Å": {"H141–N119": 1.03, "Mn112–O140": 2.01, "O140–H141": 1.81, "Mn112–N116": 2.11, "Mn112–N119": 3.09}, "bonded_neighbours_Å": {"Mn112": "O105 1.91, O140 2.01, O98 2.32, N116 2.11", "N116": "C117 1.31, C114 1.47, Mn112 2.11", "N119": "H141 1.03, C117 1.34, C120 1.46", "O140": "H142 0.96, Mn112 2.01", "H141": "N119 1.03"}, "bader_charges_e": {"Mn112": 1.48, "N116": -1.3, "N119": -1.28, "O140": -1.26, "H141": 0.48}, "moments_muB": {"cell": 5.0, "Mn112": 4.55, "O105": 0.11}, "gap_eV": {"r²SCAN+rVV10": 3.02, "HSE06-D3(BJ)": 4.51}, "dipole_e_Å": 0.99}, {"state": "the surface after the step", "is": "a minimum", "lengths_Å": {"Mn112–O140": 1.9}, "stiff_vibrations_per_cm": [3742, 3894], "bonded_neighbours_Å": {"Mn112": "O105 1.88, O140 1.90", "O140": "H142 0.96, Mn112 1.90"}, "bader_charges_e": {"Mn112": 1.48, "O140": -1.28}, "moments_muB": {"cell": 5.0, "Mn112": 4.64}, "gap_eV": {"r²SCAN+rVV10": 3.55, "HSE06-D3(BJ)": 5.09}, "band_edges_from_the_vacuum_eV": {"r²SCAN+rVV10": {"highest_filled": -5.57, "lowest_empty": -2.02}, "HSE06-D3(BJ)": {"highest_filled": -6.63, "lowest_empty": -1.54}}, "dipole_e_Å": 0.26}, {"state": "the leaving gas", "is": "a molecule of C₈H₁₈N₂", "lengths_Å": {"H141–N119": 1.01}, "stiff_vibrations_per_cm": [1349, 1365, 1512, 1670, 2944, 3057, 3606], "bonded_neighbours_Å": {"N116": "C117 1.28, C114 1.45", "N119": "H141 1.01, C117 1.37, C120 1.46", "H141": "N119 1.01"}, "bader_charges_e": {"N116": -1.26, "N119": -1.21, "H141": 0.38}, "homo_lumo_gap_eV": {"r²SCAN+rVV10": 4.92, "HSE06-D3(BJ)": 5.2}}]}, "structures": {"about": "Positions in Å of the reacting groups and the atoms that hold them, with the vacuum along +z. The slab is periodic in its plane, so two bonded atoms may be printed a cell apart. The minima and saddles are r²SCAN+rVV10's.", "the path's start": "O98 1.45 11.36 13.82; O105 4.78 11.25 14.08; Mn112 3.21 10.94 15.18; C113 3.22 14.19 16.88; C114 2.76 13.05 17.76; C115 3.77 12.78 18.88; N116 2.58 11.87 16.93; C117 1.98 10.76 17.34; C118 1.16 10.64 18.59; N119 2.20 9.71 16.52; C120 1.42 8.48 16.61; C121 0.10 8.62 15.86; C122 2.25 7.33 16.06; H123 2.49 14.39 16.08; H124 3.35 15.10 17.46; H125 4.17 13.94 16.41; H126 1.80 13.33 18.22; H127 3.47 11.95 19.51; H128 4.74 12.54 18.44; H129 3.89 13.67 19.51; H130 0.18 10.22 18.37; H131 1.67 9.96 19.29; H132 1.03 11.60 19.07; H133 1.20 8.27 17.67; H134 -0.53 7.74 15.99; H135 -0.48 9.48 16.20; H136 0.28 8.75 14.79; H137 3.17 7.20 16.63; H138 2.52 7.52 15.02; H139 1.69 6.39 16.11; O140 4.14 8.84 18.59; H141 5.08 8.98 18.44; H142 3.71 9.14 17.77", "the saddle": "O98 1.47 11.35 13.79; O105 4.77 11.23 14.06; Mn112 3.28 10.75 15.22; C113 3.61 14.08 16.50; C114 2.72 13.24 17.40; C115 3.31 13.15 18.81; N116 2.58 11.92 16.80; C117 1.64 11.04 17.11; C118 0.52 11.31 18.09; N119 1.75 9.88 16.46; C120 0.74 8.84 16.57; C121 -0.34 8.98 15.50; C122 1.43 7.48 16.45; H123 3.17 14.17 15.51; H124 3.74 15.08 16.91; H125 4.59 13.61 16.40; H126 1.74 13.73 17.47; H127 2.70 12.53 19.47; H128 4.31 12.69 18.76; H129 3.42 14.14 19.26; H130 -0.44 11.10 17.64; H131 0.62 10.68 18.97; H132 0.53 12.35 18.42; H133 0.26 8.88 17.55; H134 -1.13 8.23 15.62; H135 -0.82 9.97 15.54; H136 0.09 8.86 14.50; H137 2.19 7.36 17.22; H138 1.89 7.37 15.47; H139 0.70 6.67 16.59; O140 4.76 9.55 16.62; H141 4.21 8.78 16.80; H142 4.62 10.12 17.38", "the path's end": "O98 1.51 11.23 13.83; O105 4.85 11.62 14.27; Mn112 3.35 10.90 15.21; C113 3.35 13.67 16.51; C114 2.25 12.95 17.29; C115 2.62 12.87 18.77; N116 2.07 11.60 16.73; C117 1.00 10.90 17.02; C118 -0.21 11.44 17.74; N119 0.96 9.60 16.66; C120 -0.22 8.74 16.63; C121 -1.01 8.93 15.34; C122 0.27 7.30 16.78; H123 3.09 13.75 15.45; H124 3.48 14.68 16.89; H125 4.30 13.14 16.59; H126 1.33 13.54 17.17; H127 1.85 12.36 19.35; H128 3.55 12.31 18.89; H129 2.77 13.87 19.19; H130 -1.10 11.29 17.13; H131 -0.36 10.90 18.68; H132 -0.12 12.49 17.96; H133 -0.85 8.98 17.48; H134 -1.90 8.29 15.32; H135 -1.34 9.96 15.21; H136 -0.38 8.67 14.48; H137 0.81 7.16 17.72; H138 0.95 7.06 15.96; H139 -0.58 6.62 16.77; O140 3.41 8.90 15.45; H141 1.79 9.24 16.17; H142 3.81 8.59 16.27"}, "notes_on_the_results": {"doubts": ["The path's start lies 0.76 eV above the adsorbed complex. No path up to it was converged, so a higher saddle may lie there. Or a much easier way may start from that complex.", "Another proposed path, which might be lower, came to nothing in DFT. It reacted in another way first.", "At the saddle none of the step's own bonds is clearly forming or breaking: each is either well beyond a bond's length or little changed by the unstable mode, in which H141 moves most. So it's either a very loose saddle or that of another motion on the way, such as a group's turning. Values that rest on it are this path's, and a better path may lie lower."]}, "run_times": ["search for the lowest product with the learned potential PET-MAD and D3(BJ), 2 runs (142 to 167 atoms): 765 to 1,037 s each on 16 vCPUs (AMD EPYC, Intel Xeon).", "first guesses at the step's saddles with the learned potential PET-MAD and D3(BJ), 3 runs (142 to 167 atoms): 721 to 1,241 s each on 16 vCPUs (AMD EPYC, Intel Xeon).", "relaxations with a learned potential, and not DFT, 4 runs (114 to 142 atoms): 40 to 55 s each on one shared H100.", "checks of the proposed structures with the learned potential PET-MAD and D3(BJ), 4 runs (142 to 167 atoms): 266 to 1,648 s each on 8 vCPUs (AMD EPYC, Intel Xeon).", "r²SCAN+rVV10 relaxation in our DFT code, with the learned potential PET-MAD choosing the steps, 35 runs (112 to 142 atoms): 32 to 1,007 s each on 16 vCPUs (AMD EPYC, Intel Xeon).", "r²SCAN+rVV10 single point in our DFT code, with a search for lower electronic states, 42 runs (112 to 142 atoms): 43 to 436 s each on 16 vCPUs (AMD EPYC, AMD EPYC 9755, Intel Xeon, Intel Xeon 6975P-C).", "r²SCAN+rVV10 relaxation of a molecule in our DFT code, with the learned potential PET-MAD choosing the steps (55 atoms): 225 s on 16 vCPUs (AMD EPYC).", "r²SCAN+rVV10 single point of a molecule in our DFT code, with a search for lower electronic states (55 atoms): 365 s on 16 vCPUs (Intel Xeon).", "search for the step's paths with the learned potential PET-MAD and D3(BJ), 2 runs (142 atoms): 8,812 to 12,160 s each on 16 vCPUs (AMD EPYC).", "searches for saddles and their ends with a learned potential, and not DFT, 6 runs (142 atoms): 28 to 602 s each on one shared H100.", "turning groups about their bonds, with no energies, 2 runs: 3 to 4 s each on 4 vCPUs (AMD EPYC, Intel Xeon).", "r²SCAN+rVV10 relaxation of a molecule in our DFT code, with the learned potential PET-MAD choosing the steps, 4 runs (3 to 28 atoms): 12 to 67 s each on 8 vCPUs (AMD EPYC).", "r²SCAN+rVV10 single point of a molecule in our DFT code, with a search for lower electronic states, 4 runs (3 to 28 atoms): 15 to 90 s each on 8 vCPUs (AMD EPYC, AMD EPYC 9755).", "r²SCAN+rVV10 search for saddles and their ends in our DFT code, with the learned potential PET-MAD choosing the steps, 4 runs (142 atoms): 2,469 to 21,212 s each on 16 vCPUs (AMD EPYC, Intel Xeon).", "rev-vdW-DF2 single point in our DFT code, with a search for lower electronic states, 3 runs (114 to 139 atoms): 95 to 235 s each on 16 vCPUs (AMD EPYC, Intel Xeon).", "RPBE single point in our DFT code, with a search for lower electronic states, 3 runs (114 to 139 atoms): 77 to 93 s each on 16 vCPUs (AMD EPYC 9755, Intel Xeon, Intel Xeon 6975P-C).", "HSE06-D3(BJ) single point in our DFT code, with a search for lower electronic states, 2 runs (114 to 139 atoms): 21 to 26 s each on one H100.", "ωB97M-V single point in our DFT code, with a search for lower electronic states, 2 runs (114 to 139 atoms): 47 s each on one H100.", "rev-vdW-DF2 single point of a molecule in our DFT code, with a search for lower electronic states, 2 runs (3 to 28 atoms): 11 to 43 s each on 8 vCPUs (AMD EPYC, AMD EPYC 9755).", "RPBE single point of a molecule in our DFT code, with a search for lower electronic states, 2 runs (3 to 28 atoms): 6 to 21 s each on 8 vCPUs (AMD EPYC, AMD EPYC 9755).", "HSE06-D3(BJ) single point of a molecule in our DFT code, with a search for lower electronic states (3 atoms): 12 s on 8 vCPUs (AMD EPYC).", "ωB97M-V single point of a molecule in our DFT code, with a search for lower electronic states (3 atoms): 34 s on 8 vCPUs (AMD EPYC).", "HSE06-D3(BJ) single point of a molecule in our DFT code, with a search for lower electronic states (28 atoms): 15 s on one H100.", "ωB97M-V single point of a molecule in our DFT code, with a search for lower electronic states (28 atoms): 21 s on one H100.", "HSE06-D3(BJ) single point in our DFT code, with a search for lower electronic states (139 atoms): 700 s on 16 vCPUs (Intel Xeon).", "ωB97M-V single point in our DFT code, with a search for lower electronic states (139 atoms): 2,067 s on 16 vCPUs (Intel Xeon).", "rev-vdW-DF2 single points on 4 structures in our DFT code, with a search for lower electronic states, 2 runs (142 atoms): 239 to 250 s each on 16 vCPUs (AMD EPYC).", "RPBE single points on 4 structures in our DFT code, with a search for lower electronic states, 2 runs (142 atoms): 193 to 199 s each on 16 vCPUs (AMD EPYC).", "HSE06-D3(BJ) single points on 4 structures in our DFT code, with a search for lower electronic states, 2 runs (142 atoms): 67 to 85 s each on one H100.", "ωB97M-V single points on 4 structures in our DFT code, with a search for lower electronic states, 2 runs (142 atoms): 158 to 173 s each on one H100.", "r²SCAN+rVV10 force constants by finite differences in our DFT code, 10 runs (114 to 142 atoms): 509 to 4,135 s each on 16 vCPUs (AMD EPYC, Intel Xeon, Intel Xeon Platinum 8488C).", "r²SCAN+rVV10 force constants by finite differences in our DFT code, 2 runs (3 to 28 atoms): 35 to 624 s each on 8 vCPUs (AMD EPYC, AMD EPYC 9755)."]}